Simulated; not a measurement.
{"formula": "Mg2Ag4In3", "space_group": "R-3m", "property": "optical response and colour of a metal", "method": {"name": "r²SCAN", "program": "dft", "known_error": "In our tests on 21 metals, its reflectance near 633 nm missed the measured one by 4 percentage points in the median, but by 19 to 28 in copper, TiN and AuAl₂, and in an earlier test by 38 in VN."}, "notes": ["The spectrum is that of independent particles, without local fields or spin–orbit coupling. The free electrons' damping isn't calculated, but taken as 0.1 eV. The transitions between bands are smeared by 0.1 eV, and their lifetimes, which would smooth peaks and dips, are left out.", "A reflectance is a flat surface's at normal incidence, and the colour is that of its mirror reflection in daylight. They and ε are means over polarisations. The film is free-standing and has that mean ε, and the sunlight is AM1.5G. The sphere is far smaller than the wavelength, and a value for a range is a mean over photon energy. The dip is the lowest clear local minimum from 390 to 750 nm, and its place is only rough.", "r²SCAN puts the filled d bands of Ag too high, so any transitions from them begin too low, in a true metal by some tenths of an eV.", "The lowest plasmon is taken as the first energy at which ε₁ rises through zero with an ε₂ under 2, or under 5 if that zero is sharp. The strongest peak of energy loss can lie far higher. Over 8 eV ε₁ often grazes zero, so the plasmon can be many eV wide, and another zero could have counted. Its energy hasn't been tested against measurement."], "structure": {"cell": {"a": 4.697, "c": 28.611}, "sites": [["Mg", "6c", 0, 0, 0.401], ["Ag", "6c", 0, 0, 0.0983], ["Ag", "6c", 0, 0, 0.2952], ["In", "3a", 0, 0, 0], ["In", "6c", 0, 0, 0.1954]], "relaxed_in": "r²SCAN", "starting_structure": "a calculated one from the Alexandria database"}, "values": {"unscreened_plasma_energy_of_free_electrons_eV": 6.38, "least_unscreened_plasma_energy_over_polarisations_eV": 6.28, "polarisation_of_plasmon_and_onset": "none, as they are those of the mean ε", "lowest_plasmon_eV": 9.93, "interband_onset_eV": null, "reflectance_percent": {"450 nm": 71, "550 nm": 66, "633 nm": 64, "650 nm": 64}, "permittivity_at_633_nm": {"ε1": -11, "ε2": 25}, "dip_in_reflectance": {"wavelength_nm": 660, "reflectance_percent": 64}, "interband_ε2": {"0.5 eV": 33, "0.75 eV": 23, "1 eV": 26, "1.25 eV": 36, "1.5 eV": 37, "2 eV": 24, "3 eV": 13, "5 eV": 2.0}, "plasmonic_quality_−ε1/ε2_at_633_nm": 0.45, "colour_CIELAB": {"L*": 85, "a*": 0, "b*": -4, "C*": 4}, "sunlight_absorbed_by_an_opaque_piece_percent": 30, "daylight_through_a_10_nm_film_percent": 17, "width_of_hyperbolic_range_eV": 0.0, "absorption_of_a_small_sphere_in_water_um2_per_um3": {"400 to 700 nm": 10, "700 to 1350 nm": 4.4}, "mean_interband_ε2_from_800_to_2500_nm": 30}, "ground_state": {"method": "r²SCAN", "program": "dft", "energy_above_hull_meV_per_atom": 8, "magnetic_order": "none"}, "notes_on_the_results": {"notes": ["The free electrons' plasma energy is 6.38 eV (6.4 across c and 6.3 along c). With the transitions between bands, the lowest plasmon lies at 9.93 eV, where the mean ε₁ rises through zero and ε₂, with the free electrons' part, is 1.2.", "Up to 8 eV, the mean ε₂ of the transitions between bands has a local peak of 39 at 1.4 eV. It is already over 1 at 0.3 eV, the lowest energy that is looked at, so no onset is given. A clear window, in which it stays under 1 just above the plasmon, is looked for only where the plasmon lies under 5 eV.", "At 633 nm, by axis, ε is −2.7 + 22i across c and −28 + 31i along c. Depending on the polarisation, it reflects 58% across c and 78% along c, a contrast of 21 points by the unrounded values.", "The absorption of a small sphere of it in water has no strong, clear peak between 0.5 and 5 eV, but rises to 260 μm² per μm³ by 5 eV. The sphere's plasmon needs ε₁ near −3.5 and a small ε₂.", "From 1.01 eV to 1.39 eV, ε₁ is negative for one polarisation and positive for another. But to count as hyperbolic it has to be larger in size than ε₂ in both, and no such range is 0.05 eV wide. Within that stretch it comes nearest at 1.20 eV, where ε is −13 + 31i across c and 9.9 + 49i along c.", "The remaining notes are on the crystal's structure and ground state.", "The crystal's relaxation began in space group P-1 with 9 atoms in the primitive cell, and ended within 0.03 Å of the higher symmetry of space group R-3m."]}, "run_times": {"this_property": ["r²SCAN single point with independent-particle optics (9 atoms, 360 k-points, 180-point k-mesh for the optics, 122 bands, k·p interpolation between the k-points): 56 s on 16 vCPUs (AMD EPYC)."]}}